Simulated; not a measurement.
{"material": "amorphous SiO₂/largely crystalline HfO₂ with an oxide layer of 75% Mo and 25% In", "family": "dipole layers between amorphous silica and largely crystalline hafnia", "design": {"dopant": "Mo", "codopant": "In", "share": 25}, "added_cations_1e14_per_cm2": {"In": 1.81, "Mo": 5.44}, "method": "Learned potentials made this structure. NEP89 quenched the two films, and PET-MAD relaxed them, and then, with every mass set to 25 u, melted the middle of the stack at 5000 K, held it at 3200 K for 4.5 ps, cooled it to 1400 K in 9 ps and then to 100 K, and relaxed it. r²SCAN at 500 eV (PAW, Γ point, dipole correction) then relaxed it for up to 12 steps, towards 0.12 eV/Å. Atoms tagged 0 stayed where the potentials put them, and those tagged 2 moved as one body. The undoped stacks' and crystalline oxides' values were calculated beforehand in the DFT code, with the same PAW files. A threshold shift is the vacuum step of a blank, which is the same stack with a layer of HfO₂, less this stack's.", "check_against_measurements": "This method missed its check: for six elements, differences between mean shifts were 0.32 V off, where 0.25 was allowed and predicting no change gives 0.44. That supports a large change's direction, and not its size. The other quantities are unchecked. No measured shift was compared for In. No measured shift was compared for Mo.", "limits": "There is no silicon channel, gate metal or fixed charge, and the layer was put at the interface by hand. The potentials have no explicit long-range electrostatics. PET-MAD's energies favour large dipoles more than r²SCAN's do, so it probably exaggerates differences between layers. The slab's free faces can set its gap. The melt's height is fixed by an assumed volume for each oxide, which the added thickness mostly repeats.", "note": "This is one small glass. Its step scatters from glass to glass by 0.6 to 1.2 V, depending on the layer, so only the mean of many is a prediction. A state's shares are as the DFT code divides it among the atoms, and another division would give other shares.", "zero_of_the_shifts": "The blank only adds HfO₂ to HfO₂, which should shift nothing, yet its vacuum step lies 0.26 ± 0.05 V from that of the stack with no layer, for an unknown cause. So the zero of these shifts is unsure by about that much, and those from the blank were mostly more negative than the measured ones.", "threshold_shift_of_all_cells_V": {"mean": -0.289, "standard_error": 0.073, "cells": 125, "mean_from_the_stack_with_no_layer": -0.028}, "r2SCAN": {"vacuum_step_hafnia_less_silica_eV": 1.29, "slab_gap_eV": 2.077, "highest_filled_state_shares": {"O": 0.96, "Si": 0.0, "Hf": 0.04, "Mo": 0.0, "In": 0.0}, "lowest_empty_state_shares": {"O": 0.42, "Si": 0.08, "Hf": 0.01, "Mo": 0.25, "In": 0.24}, "threshold_shift_V": -2.783, "largest_force_left_eV_per_angstrom": 0.222, "dopants": {"In": {"effective_coordination_number": 4.21, "oxygen_bond_angstrom": 2.084, "share_of_its_oxygens_on_Si": 0.56, "share_of_its_oxygens_on_Hf": 0.0}, "Mo": {"effective_coordination_number": 3.95, "oxygen_bond_angstrom": 1.77, "share_of_its_oxygens_on_Si": 0.04, "share_of_its_oxygens_on_Hf": 0.64}}, "Si_O_Si_bridges": 45, "oxygens_on_one_Si": 5, "O_O_bonds": 0}, "HSE06_on_that_structure": {"vacuum_step_hafnia_less_silica_eV": 1.32, "slab_gap_eV": 3.065}, "structure_from_the_learned_potentials": {"cell_angstrom": [10.5, 10.5, 30.0], "elements": "O Si Si O O Si Si O O Si O O Si O O O O O Si O O O O O O O O O Si O O Si O O O Si Si O O O Si O O O Si O O Si O O Si Si Si O Si O O O O Si O O Si Si Si O Si Si O O O O Hf Hf O Hf Hf O O O Hf Hf O O O O O O O O O O Hf O O O Hf Hf Hf O O O O O O Hf O Hf O O O O O O O O O Hf Hf Hf O O O Hf O O O Hf O O Hf Hf Hf O O Hf O O Hf O O Hf O Hf O O Mo O O Mo Mo O O O O In O O In O O O O Mo O O O O O O O Mo Mo", "tags": "10001011111010010011000010101010111011110000100001011100011010100010011012111211221212221212222112122111222112121122222121111112121121222211112211111111111111111111111111111", "positions_angstrom": [[0.071, 0.373, 9.528], [2.773, 7.508, 5.984], [5.548, 6.995, 6.788], [3.584, 1.217, 7.729], [1.479, 3.05, 9.387], [3.217, 6.475, 8.494], [9.309, 5.614, 10.353], [0.436, 1.913, 11.433], [4.646, 9.948, 9.679], [5.013, 9.277, 11.153], [8.074, 2.589, 9.096], [2.497, 7.604, 7.584], [1.115, 1.534, 10.021], [8.548, 8.969, 5.826], [0.393, 4.509, 6.563], [1.126, 10.2, 12.577], [6.854, 7.806, 7.3], [10.115, 5.268, 8.926], [3.974, 0.854, 9.258], [6.406, 9.915, 11.733], [9.142, 8.653, 8.396], [6.147, 5.694, 6.027], [2.276, 0.732, 5.597], [8.913, 0.657, 7.363], [10.496, 6.337, 11.202], [10.33, 0.14, 5.219], [10.5, 1.813, 13.85], [8.212, 4.478, 7.27], [10.45, 0.826, 12.583], [4.796, 1.503, 5.447], [8.989, 4.148, 11.039], [2.027, 4.667, 6.516], [2.418, 6.28, 9.986], [9.055, 0.067, 12.14], [5.052, 1.998, 9.705], [0.05, 9.358, 8.817], [5.237, 3.566, 9.41], [2.598, 0.9, 10.117], [3.792, 9.658, 12.196], [5.138, 7.701, 10.942], [6.69, 4.342, 6.727], [7.545, 0.778, 5.103], [4.416, 7.71, 5.832], [2.776, 3.269, 6.107], [7.651, 0.37, 11.345], [5.593, 3.934, 7.87], [2.401, 5.958, 5.549], [9.656, 5.201, 7.378], [9.346, 6.672, 6.767], [7.461, 1.982, 11.59], [8.824, 0.057, 5.831], [2.296, 4.248, 10.178], [1.27, 7.224, 10.826], [0.873, 8.388, 9.794], [1.202, 10.078, 5.924], [2.55, 5.073, 8.005], [4.798, 6.534, 8.148], [7.953, 6.441, 10.324], [3.899, 4.277, 9.942], [6.364, 1.635, 5.86], [6.406, 4.115, 10.442], [6.475, 1.238, 7.442], [7.793, 3.18, 10.585], [3.366, 1.736, 6.214], [7.773, 1.135, 8.426], [0.888, 9.844, 7.515], [2.37, 9.195, 12.813], [8.456, 7.984, 7.092], [6.737, 3.186, 5.615], [1.984, 7.768, 12.134], [7.708, 0.156, 9.708], [1.851, 8.677, 5.331], [0.968, 3.398, 20.78], [4.631, 2.108, 24.471], [1.091, 9.687, 19.301], [7.929, 2.793, 20.787], [0.916, 8.25, 20.76], [2.88, 0.959, 24.895], [5.083, 4.215, 15.463], [6.684, 7.852, 17.422], [2.878, 10.025, 23.368], [6.383, 10.024, 23.366], [4.616, 9.493, 19.069], [4.63, 3.36, 22.89], [2.879, 7.326, 21.054], [6.383, 8.651, 24.836], [9.881, 8.65, 24.848], [8.142, 8.612, 22.885], [6.447, 0.75, 13.984], [2.878, 6.212, 24.897], [6.862, 7.412, 20.432], [4.631, 0.636, 23.08], [9.878, 4.77, 23.372], [8.13, 5.888, 23.077], [6.382, 0.959, 24.894], [3.039, 9.849, 21.167], [8.042, 9.117, 20.715], [4.63, 7.358, 24.468], [2.855, 5.821, 19.694], [1.122, 8.612, 22.885], [8.133, 3.362, 22.888], [9.965, 9.869, 21.277], [3.851, 1.491, 17.779], [9.874, 4.223, 16.936], [1.13, 0.639, 23.079], [2.877, 4.771, 23.375], [4.629, 5.886, 23.082], [8.222, 2.969, 17.478], [1.485, 1.684, 19.766], [6.382, 3.4, 24.842], [1.23, 4.391, 18.957], [8.132, 0.639, 23.076], [1.448, 0.636, 16.04], [9.522, 7.444, 20.869], [1.129, 3.361, 22.892], [2.876, 8.651, 24.836], [6.38, 6.21, 24.895], [8.132, 2.106, 24.47], [6.38, 4.772, 23.372], [4.77, 8.135, 17.422], [4.631, 8.611, 22.885], [9.528, 1.65, 17.908], [2.778, 9.136, 17.369], [2.882, 0.181, 19.376], [9.878, 4.747, 21.26], [1.145, 6.823, 19.271], [8.489, 4.047, 19.224], [8.132, 7.358, 24.468], [7.505, 5.67, 13.266], [9.876, 3.398, 24.846], [10.036, 0.654, 19.554], [8.575, 8.242, 17.182], [1.127, 7.359, 24.469], [2.646, 4.548, 21.216], [9.877, 6.206, 24.897], [9.881, 10.02, 23.37], [9.88, 0.955, 24.897], [1.128, 5.887, 23.081], [4.759, 8.344, 20.733], [7.98, 0.84, 20.21], [7.786, 3.94, 15.591], [8.27, 5.88, 20.4], [2.88, 3.401, 24.847], [1.129, 2.105, 24.474], [6.981, 1.546, 16.607], [0.055, 8.771, 16.393], [1.632, 9.469, 16.042], [2.414, 8.94, 14.419], [8.703, 6.698, 15.644], [4.653, 2.633, 18.855], [8.513, 5.26, 14.666], [9.142, 6.492, 18.35], [10.08, 4.856, 13.978], [4.424, 6.94, 19.05], [4.787, 5.82, 13.152], [1.049, 3.534, 13.401], [1.145, 6.21, 16.688], [3.958, 4.25, 18.689], [6.32, 6.232, 11.652], [6.848, 4.604, 21.19], [2.508, 4.549, 14.49], [6.216, 9.725, 21.315], [4.102, 6.786, 15.935], [6.622, 0.156, 15.554], [8.033, 9.547, 15.652], [1.896, 4.314, 11.687], [6.467, 2.727, 18.841], [4.158, 1.858, 20.327], [8.848, 9.353, 18.805], [5.159, 9.74, 16.056], [9.846, 2.198, 20.953], [4.093, 5.379, 14.752], [0.184, 5.51, 17.88]]}, "structure_after_r2SCAN": {"cell_angstrom": [10.5, 10.5, 30.0], "elements": "O Si Si O O Si Si O O Si O O Si O O O O O Si O O O O O O O O O Si O O Si O O O Si Si O O O Si O O O Si O O Si O O Si Si Si O Si O O O O Si O O Si Si Si O Si Si O O O O Hf Hf O Hf Hf O O O Hf Hf O O O O O O O O O O Hf O O O Hf Hf Hf O O O O O O Hf O Hf O O O O O O O O O Hf Hf Hf O O O Hf O O O Hf O O Hf Hf Hf O O Hf O O Hf O O Hf O Hf O O Mo O O Mo Mo O O O O In O O In O O O O Mo O O O O O O O Mo Mo", "tags": "10001011111010010011000010101010111011110000100001011100011010100010011012111211221212221212222112122111222112121122222121111112121121222211112211111111111111111111111111111", "positions_angstrom": [[0.104, 0.376, 9.518], [2.773, 7.508, 5.984], [5.548, 6.995, 6.788], [3.584, 1.217, 7.729], [1.514, 3.046, 9.43], [3.217, 6.475, 8.494], [9.341, 5.598, 10.36], [0.517, 1.872, 11.474], [4.714, 9.929, 9.532], [5.08, 9.231, 10.996], [8.086, 2.601, 9.058], [2.497, 7.604, 7.584], [1.155, 1.519, 10.044], [8.548, 8.969, 5.826], [0.393, 4.509, 6.563], [1.211, 10.13, 12.55], [6.854, 7.806, 7.3], [10.115, 5.268, 8.926], [4.003, 0.843, 9.242], [6.448, 9.836, 11.627], [9.142, 8.653, 8.396], [6.147, 5.694, 6.027], [2.276, 0.732, 5.597], [8.913, 0.657, 7.363], [10.527, 6.316, 11.206], [10.33, 0.14, 5.219], [10.636, 1.676, 13.909], [8.212, 4.478, 7.27], [10.538, 0.756, 12.598], [4.796, 1.503, 5.447], [9.008, 4.132, 11.013], [2.027, 4.667, 6.516], [2.418, 6.266, 9.977], [9.162, 0.031, 12.062], [5.059, 1.997, 9.703], [0.05, 9.358, 8.817], [5.254, 3.566, 9.42], [2.634, 0.866, 10.102], [3.842, 9.661, 11.977], [5.18, 7.657, 10.795], [6.69, 4.342, 6.727], [7.545, 0.778, 5.103], [4.416, 7.71, 5.832], [2.776, 3.269, 6.107], [7.688, 0.358, 11.411], [5.593, 3.934, 7.87], [2.401, 5.958, 5.549], [9.656, 5.201, 7.378], [9.346, 6.672, 6.767], [7.496, 1.98, 11.571], [8.824, 0.057, 5.831], [2.339, 4.215, 10.261], [1.287, 7.212, 10.817], [0.873, 8.372, 9.78], [1.202, 10.078, 5.924], [2.55, 5.073, 8.005], [4.798, 6.534, 8.148], [7.998, 6.44, 10.282], [3.922, 4.287, 9.936], [6.364, 1.635, 5.86], [6.439, 4.101, 10.421], [6.475, 1.238, 7.442], [7.818, 3.166, 10.559], [3.366, 1.736, 6.214], [7.773, 1.135, 8.426], [0.888, 9.844, 7.515], [2.494, 9.171, 12.709], [8.456, 7.984, 7.092], [6.737, 3.186, 5.615], [2.049, 7.736, 12.097], [7.747, 0.189, 9.725], [1.851, 8.677, 5.331], [1.664, 3.279, 20.553], [5.338, 1.945, 24.244], [1.815, 9.557, 19.031], [8.621, 2.624, 20.598], [1.625, 8.115, 20.525], [3.587, 0.797, 24.668], [5.452, 3.883, 14.984], [7.335, 7.667, 17.12], [3.584, 9.863, 23.141], [7.09, 9.861, 23.139], [5.258, 9.3, 18.835], [5.337, 3.198, 22.663], [3.59, 7.183, 20.786], [7.09, 8.488, 24.609], [10.588, 8.488, 24.621], [8.848, 8.45, 22.658], [7.159, 0.545, 13.708], [3.585, 6.05, 24.67], [7.55, 7.279, 20.191], [5.338, 0.474, 22.854], [10.585, 4.608, 23.145], [8.837, 5.726, 22.85], [7.088, 0.796, 24.668], [3.701, 9.706, 20.964], [8.746, 8.987, 20.529], [5.337, 7.196, 24.241], [3.548, 5.675, 19.445], [1.829, 8.45, 22.658], [8.84, 3.2, 22.661], [10.698, 9.736, 21.031], [4.624, 1.311, 17.626], [10.518, 4.112, 16.638], [1.836, 0.477, 22.852], [3.584, 4.609, 23.148], [5.336, 5.723, 22.855], [8.873, 2.938, 17.298], [2.17, 1.56, 19.527], [7.089, 3.238, 24.616], [1.914, 4.249, 18.679], [8.839, 0.477, 22.849], [2.16, 0.592, 16.13], [10.224, 7.316, 20.628], [1.836, 3.199, 22.665], [3.583, 8.489, 24.609], [7.087, 6.048, 24.668], [8.839, 1.944, 24.243], [7.087, 4.61, 23.145], [5.424, 7.956, 17.221], [5.338, 8.448, 22.658], [10.091, 1.536, 17.71], [3.443, 8.79, 17.085], [3.576, 0.076, 19.228], [10.601, 4.616, 21.03], [1.823, 6.67, 19.04], [9.189, 3.955, 19.022], [8.839, 7.196, 24.241], [7.594, 5.957, 13.313], [10.583, 3.236, 24.619], [10.723, 0.525, 19.322], [9.213, 8.144, 17.027], [1.834, 7.197, 24.242], [3.343, 4.414, 20.963], [10.584, 6.044, 24.67], [10.587, 9.858, 23.143], [10.587, 0.793, 24.67], [1.835, 5.724, 22.854], [5.49, 8.168, 20.516], [8.681, 0.667, 20.041], [8.074, 4.369, 15.761], [8.971, 5.738, 20.214], [3.587, 3.239, 24.62], [1.836, 1.943, 24.247], [7.546, 1.672, 16.255], [0.646, 8.748, 16.33], [2.223, 9.41, 15.979], [2.809, 8.944, 14.272], [9.442, 6.852, 15.294], [5.381, 2.474, 18.705], [8.769, 5.427, 14.547], [9.822, 6.376, 18.09], [10.074, 4.618, 13.684], [5.154, 6.748, 18.798], [4.853, 5.635, 12.898], [1.216, 3.415, 13.546], [1.776, 6.134, 16.441], [4.691, 4.081, 18.471], [6.401, 6.256, 11.617], [7.552, 4.456, 20.973], [2.764, 4.36, 14.514], [6.897, 9.578, 21.076], [4.701, 6.501, 15.744], [7.251, 0.148, 15.373], [8.674, 9.617, 15.614], [1.964, 4.26, 11.765], [7.205, 2.538, 18.717], [4.832, 1.734, 20.176], [9.523, 9.235, 18.614], [5.851, 9.676, 15.904], [10.538, 2.082, 20.677], [4.41, 5.14, 14.573], [0.853, 5.386, 17.634]]}, "run_times": ["melt and quench of 2 cells with the learned potential PET-MAD, 64 runs (173 atoms): 3,303 to 6,552 s each on 4 vCPUs (AMD EPYC).", "r²SCAN relaxation, 128 runs (173 atoms): 122 to 1,024 s each on 16 vCPUs (AMD EPYC, Intel Xeon).", "HSE06 single point, 3 runs (173 atoms): 577 to 1,211 s each on 16 vCPUs (AMD EPYC, Intel Xeon)."]}